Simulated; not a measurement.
{"material": "amorphous Si₁₅Ge₁₂Se₇₃", "family": "selector and phase-change alloys", "design": {"base": "Se", "second": "Ge", "second_percent": 12, "third": "Si", "third_percent": 15, "fourth": null, "fourth_percent": 0}, "nominal_atomic_percent": {"Ge": 12.0, "Se": 73.0, "Si": 15.0}, "method": "One cell of this glass, which learned potentials quenched from the melt and DFT then relaxed. One cell's values scatter about the glass's. The melts were cooled under a load, which was chosen to bring six trial glasses near their measured densities. So fast a quench leaves more disorder than a real glass has, and the composition may really crystallise or unmix. VASP then calculated the cells in r²SCAN+rVV10 at one k-point, without spin. A cell counts as relaxed if no force is over 0.15 eV/Å. A learned potential proposes how the ions follow a strain or a field, and directions in which it slides are pinned. That can leave one cell's modulus a fifth too high. The moduli are Voigt's averages, an upper bound. Neighbours are counted within 0.4 Å of the sum of their covalent radii but not across four-membered rings, and their means are over the atoms. The mean bond length averages each kind of bond's median. The formation energy is from the elements' crystals and molecules, whose runs had their own cutoff and k-meshes, with no correction. The electrons' responses are plain r²SCAN's. The spectrum is of independent electrons on a finer mesh, with the empty bands raised by HSE06's shift. Tauc's line is fitted where α is 100,000 to 400,000 per cm. The index is at 1550 nm, from that spectrum alone. The index leaves out the defects' absorption, below the Tauc gap or under 0.25 eV in r²SCAN. A nearly gapless cell's index can be a fifth from the others'.", "check_against_measurements": {"summary": "Against measurements on chalcogenide films and glasses, this method's mean error, and its root-mean-square error in a change, were: density 3% low and 4% (32 cases, and 1 with no value); Young's modulus 14% low and 20% (32 cases); index 7% high and 11% (18 cases); dielectric constant κ 4% high and 24% (8 cases, and 2 with no value); Tauc gap 22% low and 29% (27 cases). Over amorphous materials of all sorts, they were 1% high and 2% for 50 bond lengths, and 1% high and 13% for 53 coordination numbers. Between like materials the Tauc gap did no better than predicting no change. There were too few cases to judge dielectric constant κ. No formation energy or thermal conductivity was compared.", "properties": {"density": {"bar": "met", "least_change_taken_as_resolved": "10%"}, "Young's modulus": {"bar": "missed, with an error in a change of 20%, against a bar of 13% and 44% for predicting no change", "least_change_taken_as_resolved": "22%"}, "refractive index": {"bar": "missed, with an error in a change of 11%, against a bar of 3.5% and 22% for predicting no change", "least_change_taken_as_resolved": "13%"}, "mean bond length": {"bar": "missed, with an error in a change of 2.7% among films, against a bar of 2% and 22% for predicting no change", "least_change_taken_as_resolved": "4%"}, "mean coordination number": {"bar": "missed, with an error in a change of 13% (15% among films), against a bar of 10% and 69% for predicting no change", "least_change_taken_as_resolved": "17%"}}, "failed": {"Tauc gap, between like materials": "an error in a change of 29%, against a bar of 9% and 24% for predicting no change"}}, "atoms_in_the_cell": {"Ge": 12, "Se": 73, "Si": 15}, "density_g_per_cm3": 3.92, "youngs_modulus_gpa": 18.224, "mean_coordination": 2.54, "mean_bond_length_angstrom": 2.335, "formation_energy_ev_per_atom": -0.261, "bulk_modulus_gpa": 13.867, "shear_modulus_gpa": 7.113, "failures": [], "structure_from_the_learned_potential": {"cubic_cell_side_angstrom": 14.393, "positions_angstrom": {"Ge": [[12.106, 7.774, 3.765], [5.788, 1.417, 9.561], [13.651, 5.945, 11.917], [13.525, 7.397, 0.633], [1.387, 10.568, 6.654], [1.548, 0.676, 0.6], [7.622, 12.912, 4.65], [5.059, 7.346, 1.761], [9.439, 3.085, 4.697], [8.382, 0.8, 1.96], [12.665, 1.238, 7.95], [10.636, 9.653, 0.94]], "Se": [[3.502, 3.096, 11.503], [7.465, 7.704, 8.825], [11.153, 4.654, 5.172], [4.543, 8.391, 10.15], [7.25, 7.317, 2.749], [2.228, 4.029, 7.531], [8.077, 8.655, 10.927], [7.556, 5.037, 2.345], [13.861, 11.996, 4.207], [5.074, 8.444, 14.002], [4.255, 6.145, 5.221], [11.381, 5.751, 11.205], [7.112, 2.154, 0.444], [1.889, 0.441, 12.662], [7.666, 5.564, 13.436], [10.311, 1.838, 2.867], [2.886, 10.462, 1.909], [11.163, 13.858, 8.418], [7.751, 0.077, 9.477], [7.279, 3.993, 4.421], [12.562, 1.041, 5.592], [9.1, 12.172, 11.877], [0.704, 8.717, 13.865], [3.089, 11.075, 12.57], [8.984, 1.772, 6.622], [11.177, 7.477, 0.229], [6.043, 12.895, 6.432], [2.834, 11.778, 5.162], [0.287, 1.16, 9.18], [13.594, 11.489, 6.479], [8.853, 11.179, 8.162], [9.09, 2.777, 11.448], [3.53, 8.501, 3.137], [12.664, 13.369, 11.703], [14.268, 2.188, 1.305], [10.587, 3.772, 0.06], [12.835, 2.35, 12.168], [5.383, 1.775, 11.87], [11.498, 9.968, 10.59], [13.789, 5.194, 14.166], [0.983, 12.779, 0.958], [2.026, 10.813, 8.91], [11.015, 9.848, 3.277], [7.167, 10.926, 3.419], [5.772, 12.278, 0.081], [3.806, 0.624, 8.502], [9.239, 13.195, 0.997], [12.013, 11.282, 14.325], [4.216, 2.39, 5.178], [6.366, 5.459, 11.461], [9.969, 12.812, 4.955], [14.291, 7.685, 2.838], [3.315, 6.751, 8.908], [6.704, 0.401, 3.554], [1.284, 13.444, 4.556], [1.041, 4.054, 4.111], [11.944, 3.39, 8.652], [5.409, 11.795, 9.826], [0.667, 4.719, 10.456], [0.063, 11.838, 11.528], [8.375, 9.728, 0.239], [9.84, 8.219, 6.177], [4.182, 5.301, 12.151], [10.896, 5.842, 3.103], [3.323, 1.672, 1.823], [12.172, 7.939, 6.13], [2.328, 5.14, 0.735], [0.041, 8.174, 11.667], [9.154, 6.552, 7.724], [4.607, 5.006, 1.527], [5.952, 3.478, 8.374], [1.269, 8.243, 6.07], [4.783, 9.448, 6.638]], "Si": [[10.567, 0.155, 6.311], [11.286, 11.602, 12.175], [13.63, 2.967, 10.123], [4.205, 10.144, 8.759], [11.033, 3.727, 12.212], [2.915, 4.245, 5.365], [7.057, 12.55, 8.435], [7.605, 11.614, 1.281], [8.53, 3.442, 13.568], [1.485, 12.631, 13.112], [3.37, 7.617, 6.773], [1.734, 3.34, 2.024], [9.285, 10.502, 10.326], [4.055, 2.624, 7.446], [4.264, 10.519, 0.098]]}}, "structure_relaxed_by_dft": {"cubic_cell_side_angstrom": 14.406, "positions_angstrom": {"Ge": [[12.104, 7.785, 3.774], [5.787, 1.451, 9.596], [13.664, 5.936, 11.952], [13.526, 7.437, 0.638], [1.382, 10.584, 6.596], [1.574, 0.69, 0.605], [7.622, 12.957, 4.678], [5.082, 7.282, 1.708], [9.45, 3.116, 4.726], [8.374, 0.816, 1.989], [12.701, 1.219, 7.96], [10.632, 9.67, 0.971]], "Se": [[3.486, 3.084, 11.7], [7.481, 7.656, 8.831], [11.171, 4.676, 5.204], [4.522, 8.431, 10.137], [7.304, 7.286, 2.641], [2.249, 4.089, 7.528], [8.127, 8.624, 10.921], [7.527, 4.987, 2.31], [13.874, 12.063, 4.136], [5.107, 8.414, 13.983], [4.309, 6.156, 5.214], [11.399, 5.728, 11.211], [7.106, 2.132, 0.44], [1.952, 0.401, 12.683], [7.657, 5.578, 13.48], [10.305, 1.869, 2.886], [2.753, 10.258, 1.814], [11.174, 13.865, 8.429], [7.732, 0.071, 9.56], [7.287, 4.01, 4.433], [12.583, 1.022, 5.592], [9.1, 12.152, 11.888], [0.693, 8.735, 13.846], [3.097, 11.071, 12.603], [9.0, 1.802, 6.655], [11.165, 7.48, 0.272], [6.046, 12.958, 6.459], [2.833, 11.788, 5.114], [0.315, 1.164, 9.2], [13.604, 11.504, 6.412], [8.832, 11.203, 8.156], [9.079, 2.816, 11.46], [3.561, 8.429, 3.121], [12.681, 13.349, 11.669], [14.306, 2.22, 1.277], [10.596, 3.761, 0.07], [12.828, 2.309, 12.174], [5.409, 1.818, 11.922], [11.502, 9.977, 10.559], [13.792, 5.209, 14.204], [0.971, 12.815, 0.979], [1.987, 10.854, 8.871], [11.038, 9.883, 3.299], [7.219, 10.944, 3.479], [5.73, 12.254, 0.152], [3.815, 0.667, 8.519], [9.23, 13.215, 1.035], [12.027, 11.264, 14.325], [4.215, 2.403, 5.192], [6.372, 5.498, 11.486], [9.969, 12.859, 4.966], [14.297, 7.73, 2.847], [3.385, 6.74, 8.87], [6.684, 0.416, 3.57], [1.292, 13.474, 4.497], [1.059, 4.074, 4.099], [11.977, 3.382, 8.656], [5.381, 11.821, 9.824], [0.682, 4.707, 10.499], [0.063, 11.81, 11.586], [8.371, 9.762, 0.264], [9.867, 8.184, 6.257], [4.184, 5.379, 12.124], [10.931, 5.826, 3.091], [3.34, 1.716, 1.829], [12.212, 7.944, 6.144], [2.332, 5.185, 0.696], [14.365, 8.182, 11.672], [9.155, 6.466, 7.739], [4.631, 4.934, 1.472], [5.962, 3.515, 8.409], [1.309, 8.247, 6.031], [4.785, 9.508, 6.628]], "Si": [[10.577, 0.175, 6.331], [11.295, 11.59, 12.174], [13.654, 2.963, 10.146], [4.165, 10.172, 8.75], [11.05, 3.713, 12.235], [2.932, 4.281, 5.352], [7.044, 12.583, 8.462], [7.596, 11.626, 1.328], [8.526, 3.45, 13.598], [1.491, 12.628, 13.158], [3.408, 7.649, 6.753], [1.752, 3.392, 2.002], [9.283, 10.502, 10.308], [4.074, 2.664, 7.458], [4.253, 10.466, 0.113]]}}, "run_times": ["melt and quench on a learned NEP in LAMMPS, and an anneal on PET-MAD-S 1.6, 6 runs (100 atoms): 1,005 to 1,084 s each on 4 vCPUs (AMD EPYC).", "r²SCAN+rVV10 relaxation in VASP, 6 runs (100 atoms): 519 to 5,241 s each on 16 vCPUs (AMD EPYC).", "r²SCAN response to a field in VASP, 4 runs (100 atoms): 1,180 to 2,744 s each on 16 vCPUs (AMD EPYC, Intel Xeon).", "r²SCAN+rVV10 force constants in VASP, 4 runs (100 atoms): 448 to 834 s each on 16 vCPUs (AMD EPYC).", "r²SCAN+rVV10 elastic constants in VASP, 6 runs (100 atoms): 854 to 1,396 s each on 16 vCPUs (AMD EPYC, Intel Xeon).", "HSE06 levels in VASP, 4 runs (100 atoms): 150 to 248 s each on 16 vCPUs (AMD EPYC, Intel Xeon).", "r²SCAN optical spectrum in VASP, 4 runs (100 atoms): 599 to 953 s each on 16 vCPUs (AMD EPYC)."]}